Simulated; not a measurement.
{"material": "amorphous HfSiO₄", "defect": "interstitial Cu", "method": "These results are calculated by density functional theory, in the hybrid HSE06 unless a key names another functional. The film is modelled by 6 periodic cells, with no surface, which were chosen from 8 for a low energy, a wide gap and few dangling bonds. First the learned potential PET-MAD-S 1.6 quenched them from the melt at about 70 K/ps, with springs to keep hot anions from pairing. r²SCAN then aged each by keeping whichever of over 100 local disturbances lowered it, and r²SCAN+rVV10 relaxed it to zero stress. Plain r²SCAN then relaxed its atoms once more. Each site is a random hollow of a cell. The film only relaxes about the defect, and isn't melted or annealed with it, so an impurity that was there during growth may be bonded otherwise. The search can move the defect by a bond or more, and to another place at each charge. Our plane-wave PAW DFT code relaxed each charge at fixed volume and spin, first in r²SCAN (500 eV) from distorted starts and from the neighbouring charges' structures, and then in HSE06 (450 eV) from the best of those, and at some sites also from the bond that two holes make in the cell with nothing added, at Γ. Spin–orbit coupling and zero-point motion are left out. Charged cells have Kumagai and Oba's correction, and vertical levels that of Gake et al., both in our own code, with the film's dielectric constants from perturbation theory in r²SCAN, at Γ in one to three of its cells. A carrier that is trapped away from the defect gets a point charge of its own, even in a neutral cell. Where such a neutral has one pair and no spin, the defect's point charge is shifted by the dipole of the ions' moves. With a distant carrier the correction is rough, and can be off by more than the error stated below.", "known_error": "In our tests, mostly on vacancies, H and main-group guests in oxides and nitrides, a site's thermodynamic level in HSE06 moved by 0.05 eV in VASP at the same structures (root mean square), by 0.2 in a cell four times as large, and by 0.2 with 60% more starts, which moved a mean of six sites by 0.1. Most hardly moved, and a few by 1 eV or more. Those starts moved HSE06's vertical levels by 0.4 eV, and formation energies in both HSE06 and r²SCAN by 0.2, apart from two sites in Si₃N₄. Where we compared them, HSE06's gaps of such cells lay from about 1.5 eV under measured ones (SiO₂ and AlN) to about 1 over (Nb₂O₅), so whether a level near an edge is in a real film's gap isn't settled.", "check_against_measurements": "In HSE06, eleven vertical levels in amorphous oxides were 0.9 eV from measured absorption, photoemission and detrapping energies (root mean square), which misses our bar of 0.6, though an absorption also has the attraction that these leave out. The error in a change was 1.2 eV, against 2.1 for predicting none. HSE06's thermodynamic levels in two silicate glasses failed against redox potentials in melts: under 80% of pairs were in order, and changes were worse than predicting none. A melt compensates each charge and these cells don't, and the errors follow the defect's charge, by about 1 eV for each unit.", "definitions": "A level is the Fermi level at which two relaxed charges are equal in energy, whatever barrier lies between them. A vertical level keeps the atoms of its first charge, and has no attraction between electron and hole. Each method's edges are its own highest filled and lowest empty levels of the same cell with nothing added. They can be tail states, and they and the film's own traps can lie on the miscoordinated atoms that a fast quench leaves. U is the level at which a charge gains an electron less that at which it loses one. It is given only at sites where every carrier is on or beside the defect, and the spin on the Cu changes in both steps with no bond between anions made or broken, so its mean needn't be the difference of the mean levels. A carrier counts as spread if under about half of it lies in a sphere of 15 atoms' volume. So small a cell can't hold a shallow, hydrogen-like state. A state with no unpaired electron is spin-restricted. Each method has its own state of each charge, which is the lowest that it found before any correction, except that one with a spread carrier has to be 0.7 eV lower to count, and one with a carrier trapped elsewhere 0.5 eV. Charges that weren't tried can be lower, as the film itself can trap further carriers. A bond is any contact within 0.45 Å of the covalent radii's sum that no third atom bridges at over 80°. But two cations, or two anions, that have two N or O neighbours in common count as bonded only if they share a filled orbital near the gap. Formation energies have the Fermi level at the method's own valence edge, and exchange atoms with fcc Cu. They leave out what the glass itself gained, where undoing the defect shows a gain. If the Cu held all the change, its formal valence would be the charge. An atom's spin or share is that in its Voronoi cell. Where a state lists contacts between the film's cations, two that have an N or O neighbour in common appear only if they share a filled orbital near the gap. A real bond can be missing from that list.", "charges_tried": ["+3", "+2", "+1", "0", "−1"], "site": "2 of 6", "place_angstrom": [3.77, 4.53, 1.14], "the_host_cells_atoms_by_number_of_bonds_in_r2scan": {"Hf": {"5": 3, "6": 8, "7": 5, "8": 2}, "O": {"2": 35, "3": 32, "4": 5}, "Si": {"4": 18}}, "structure_before_relaxing_made_from_the_r2scan_host": {"lattice_angstrom": [[11.216, -0.168, -0.146], [-0.168, 11.274, -0.493], [-0.139, -0.49, 11.715]], "positions_angstrom": {"Hf1": [1.93, 1.25, 8.39], "Hf2": [2.91, 9.06, 1.54], "Hf3": [10.09, 8.39, 4.92], "Hf4": [0.16, 4.84, 1.02], "Hf5": [9.53, 5.81, 10.0], "Hf6": [2.87, 10.13, 9.76], "Hf7": [6.29, 4.38, 2.33], "Hf8": [3.73, 6.86, 9.02], "Hf9": [10.75, 9.46, 1.72], "Hf10": [5.75, 0.67, 1.84], "Hf11": [1.45, 8.65, 7.02], "Hf12": [9.83, 2.53, 3.53], "Hf13": [9.43, 9.12, 8.58], "Hf14": [6.83, 5.53, 8.17], "Hf15": [1.08, 7.36, 10.75], "Hf16": [6.08, 7.21, 0.32], "Hf17": [0.97, 0.13, 5.03], "Hf18": [6.47, 8.53, 9.3], "O19": [9.74, 5.62, 2.14], "O20": [7.27, 0.01, 6.18], "O21": [1.06, 9.47, 5.3], "O22": [1.35, 10.7, 2.19], "O23": [5.61, 6.73, 10.04], "O24": [9.31, 8.12, 2.23], "O25": [11.22, 6.27, -0.28], "O26": [7.49, 9.39, 7.6], "O27": [4.58, 8.04, 1.12], "O28": [2.6, 1.83, 1.89], "O29": [9.45, 2.21, 8.17], "O30": [4.78, 4.81, 3.42], "O31": [7.71, 4.03, 3.76], "O32": [6.89, 4.81, 6.34], "O33": [3.09, 2.79, 7.92], "O34": [0.94, 1.02, 6.74], "O35": [7.64, 3.45, 0.33], "O36": [2.51, 5.75, 4.5], "O37": [10.19, -0.3, 8.95], "O38": [7.93, 9.89, 9.94], "O39": [8.47, 1.25, 4.09], "O40": [7.17, 4.47, 9.86], "O41": [9.7, 3.88, 11.03], "O42": [3.83, 0.64, 9.33], "O43": [7.16, 6.43, 2.04], "O44": [5.62, 9.14, 5.75], "O45": [0.48, 1.97, 9.48], "O46": [6.55, 2.37, 5.43], "O47": [9.89, 2.95, 1.48], "O48": [4.76, 4.96, 8.35], "O49": [11.25, 4.01, 7.08], "O50": [0.69, 6.78, 6.68], "O51": [2.0, 0.77, -0.49], "O52": [8.05, 7.11, 8.97], "O53": [5.71, 2.35, 10.27], "O54": [11.26, 1.35, 3.76], "O55": [1.95, -0.84, 8.53], "O56": [7.51, 0.28, 1.08], "O57": [3.42, 7.96, 6.87], "O58": [9.55, 10.2, 0.39], "O59": [0.28, 7.05, 3.86], "O60": [8.51, 6.8, -0.02], "O61": [8.97, 4.82, 8.13], "O62": [2.76, 0.8, 4.42], "O63": [4.92, 6.66, 5.15], "O64": [4.0, 4.26, 5.93], "O65": [10.4, 7.92, 9.88], "O66": [4.52, 8.95, 9.31], "O67": [2.79, 6.28, 10.58], "O68": [2.41, 8.95, 11.32], "O69": [0.91, 8.43, 1.08], "O70": [9.02, 3.35, 5.86], "O71": [3.8, 10.9, 1.83], "O72": [0.2, 5.91, 9.16], "O73": [5.77, 7.29, 7.58], "O74": [6.1, 0.27, 3.76], "O75": [1.98, 8.13, 9.0], "O76": [10.45, 9.96, 3.64], "O77": [1.57, 5.7, 2.08], "O78": [9.32, 1.36, 10.7], "O79": [4.89, 0.57, -0.14], "O80": [2.42, 5.34, 7.86], "O81": [9.3, 6.49, 4.73], "O82": [10.82, 4.25, 3.93], "O83": [3.54, 2.85, -0.38], "O84": [6.97, 9.04, -0.13], "O85": [8.25, 8.99, 5.14], "O86": [5.72, 2.57, 1.97], "O87": [-0.79, 8.85, 7.06], "O88": [5.74, 5.06, 0.31], "O89": [2.63, 7.98, 3.17], "O90": [1.11, 3.29, 0.37], "Si91": [7.08, 0.92, 4.85], "Si92": [2.23, 2.15, 0.32], "Si93": [10.29, 5.73, 3.76], "Si94": [9.19, 3.06, 0.0], "Si95": [7.47, 3.69, 5.36], "Si96": [4.91, 7.8, 6.26], "Si97": [8.21, -0.95, 0.35], "Si98": [8.7, 6.79, 1.59], "Si99": [3.6, 4.21, 7.48], "Si100": [6.42, 3.61, 10.97], "Si101": [4.05, 5.35, 4.75], "Si102": [7.13, 9.71, 6.02], "Si103": [10.17, 1.27, 9.29], "Si104": [1.81, 6.64, 3.36], "Si105": [4.61, 1.87, -1.09], "Si106": [2.7, 0.56, 2.85], "Si107": [0.77, 5.55, 7.69], "Si108": [9.69, 3.58, 7.34], "Cu109": [3.77, 4.53, 1.14]}}, "gap_in_hse06_ev": 6.01, "gap_in_r2scan_ev": 4.84, "levels": [{"charges": "+3/+2", "above_valence_edge_in_hse06_ev": 0.16, "below_conduction_edge_in_hse06_ev": 5.85, "above_valence_edge_in_r2scan_ev": -0.48, "notes_on_hse06": ["Here a carrier lies mainly on the film's atoms beyond the defect's first neighbours at charge +3, in a trap that the film has anyway or that the defect made."]}, {"charges": "+2/+1", "above_valence_edge_in_hse06_ev": 1.34, "below_conduction_edge_in_hse06_ev": 4.67, "above_valence_edge_in_r2scan_ev": 0.59}, {"charges": "+1/0", "above_valence_edge_in_hse06_ev": 5.31, "below_conduction_edge_in_hse06_ev": 0.7, "above_valence_edge_in_r2scan_ev": 4.29}, {"charges": "0/−1", "above_valence_edge_in_hse06_ev": 4.12, "below_conduction_edge_in_hse06_ev": 1.89, "above_valence_edge_in_r2scan_ev": 3.19}, {"charges": "+1/−1", "above_valence_edge_in_hse06_ev": 4.72, "below_conduction_edge_in_hse06_ev": 1.29, "above_valence_edge_in_r2scan_ev": 3.74}], "vertical_levels": [{"from_charge": "+2", "to_charge": "+1", "above_valence_edge_in_hse06_ev": 2.65, "below_conduction_edge_in_hse06_ev": 3.36}, {"from_charge": "+1", "to_charge": "+2", "above_valence_edge_in_hse06_ev": 0.16, "below_conduction_edge_in_hse06_ev": 5.85}, {"from_charge": "0", "to_charge": "+1", "above_valence_edge_in_hse06_ev": 2.87, "below_conduction_edge_in_hse06_ev": 3.14}, {"from_charge": "0", "to_charge": "−1", "above_valence_edge_in_hse06_ev": 5.66, "below_conduction_edge_in_hse06_ev": 0.35}, {"from_charge": "−1", "to_charge": "0", "above_valence_edge_in_hse06_ev": 2.3, "below_conduction_edge_in_hse06_ev": 3.71}], "u_by_charge_in_hse06_ev": {"+1": 3.97, "0": -1.19}, "states_in_hse06": [{"charge": "+3", "unpaired_electrons": 2, "carriers": "some trapped elsewhere in the film", "lowest_of_the_charges_tried_at_fermi_levels": "below 0.16 eV", "formation_energy_in_r2scan_ev": -1.82, "correction_included_in_hse06_ev": 1.94, "bonds_of_the_added_Cu": "O at 1.85, O at 1.94, O at 2.05 Å", "atoms_with_most_spin": [{"atom": "Cu109", "spin": 0.79}, {"atom": "O25", "spin": 0.57, "from_the_added_atom_angstrom": 3.9, "bonds": "Hf at 2.08, Hf at 2.11, Hf at 2.33 Å"}, {"atom": "O69", "spin": 0.35, "from_the_added_atom_angstrom": 4.6, "bonds": "Hf at 2.08, Hf at 2.12, Hf at 2.31 Å"}], "other_minima": [{"uncorrected_energy_over_this_in_hse06_ev": 0.27, "unpaired_electrons": 0}, {"uncorrected_energy_over_this_in_hse06_ev": 1.53, "unpaired_electrons": 0, "carriers": "on or beside the defect"}], "unpaired_electrons_tried_in_either_method": [0, 2], "starts": {"HSE06": 4, "r²SCAN": 18}, "largest_force_ev_per_angstrom": 0.027, "relaxed_positions_of_atoms_that_moved_over_0.15_angstrom": {"Hf4": [0.14, 4.77, 1.28], "Hf8": [3.81, 6.89, 8.89], "O22": [1.32, 10.61, 2.06], "O25": [11.25, 6.33, -0.07], "O35": [7.64, 3.64, 0.36], "O41": [9.8, 4.0, 11.17], "O43": [7.08, 6.37, 1.93], "O67": [2.87, 6.06, 10.58], "O69": [0.79, 8.3, 0.99], "O72": [0.23, 5.82, 9.29], "O75": [2.06, 8.0, 9.01], "O78": [9.21, 1.52, 10.64], "O82": [10.94, 4.26, 3.58], "O88": [5.5, 5.05, 0.12], "O90": [1.22, 3.41, 0.41], "Cu109": [3.56, 4.89, -0.5]}}, {"charge": "+2", "unpaired_electrons": 1, "carriers": "on or beside the defect", "lowest_of_the_charges_tried_at_fermi_levels": "above 0.16 eV and below 1.34 eV", "formation_energy_in_r2scan_ev": -2.29, "correction_included_in_hse06_ev": 1.06, "bonds_of_the_added_Cu": "O at 1.85, O at 1.94, O at 2.07 Å", "atoms_with_most_spin": [{"atom": "Cu109", "spin": 0.79}], "unpaired_electrons_tried_in_either_method": [1], "starts": {"HSE06": 1, "r²SCAN": 17}, "largest_force_ev_per_angstrom": 0.026, "relaxed_positions_of_atoms_that_moved_over_0.15_angstrom": {"O67": [2.86, 6.05, 10.59], "O88": [5.5, 5.04, 0.15], "O90": [1.26, 3.46, 0.31], "Cu109": [3.54, 4.89, -0.5]}}, {"charge": "+1", "unpaired_electrons": 0, "carriers": "on or beside the defect", "lowest_of_the_charges_tried_at_fermi_levels": "above 1.34 eV and below 4.72 eV", "formation_energy_in_r2scan_ev": -1.71, "correction_included_in_hse06_ev": 0.35, "bonds_of_the_added_Cu": "O at 1.87, O at 1.96 Å", "unpaired_electrons_tried_in_either_method": [0, 2], "starts": {"HSE06": 1, "r²SCAN": 17}, "largest_force_ev_per_angstrom": 0.024, "relaxed_positions_of_atoms_that_moved_over_0.15_angstrom": {"Cu109": [3.17, 4.84, -0.72]}}, {"charge": "0", "unpaired_electrons": 1, "carriers": "on or beside the defect", "formation_energy_in_r2scan_ev": 2.59, "bonds_of_the_added_Cu": "O at 1.95, O at 2.12, Hf at 2.83, Hf at 3.15 Å", "atoms_with_most_spin": [{"atom": "Cu109", "spin": 0.39}, {"atom": "Hf16", "spin": 0.23, "from_the_added_atom_angstrom": 2.8, "bonds": "O at 1.93, O at 2.05, O at 2.15, O at 2.16, O at 2.29, Cu at 2.83, O at 2.85 Å"}], "other_minima": [{"uncorrected_energy_over_this_in_hse06_ev": 0.12, "unpaired_electrons": 1}], "unpaired_electrons_tried_in_either_method": [1], "starts": {"HSE06": 2, "r²SCAN": 19}, "largest_force_ev_per_angstrom": 0.032, "relaxed_positions_of_atoms_that_moved_over_0.15_angstrom": {"Hf3": [9.79, 8.26, 4.86], "Hf16": [5.87, 7.3, 0.51], "O21": [1.63, 9.65, 5.37], "O23": [5.5, 6.79, 10.18], "O24": [9.31, 8.08, 2.41], "O27": [4.87, 8.73, 1.34], "O28": [2.36, 1.93, 1.9], "O44": [5.48, 9.18, 5.89], "O54": [11.2, 1.17, 3.73], "O57": [3.39, 7.83, 6.98], "O60": [8.65, 6.86, 0.02], "O62": [2.7, 0.99, 4.42], "O71": [3.71, 11.1, 1.82], "O76": [10.61, 9.78, 3.84], "O77": [1.68, 5.7, 1.96], "O81": [9.32, 6.29, 4.73], "O82": [10.89, 4.14, 3.78], "O85": [7.99, 8.84, 5.1], "O87": [-0.81, 8.91, 6.88], "O90": [1.13, 3.39, 0.24], "Si106": [2.6, 0.69, 2.87], "Cu109": [3.28, 6.18, 0.66]}}, {"charge": "−1", "unpaired_electrons": 0, "carriers": "on or beside the defect", "lowest_of_the_charges_tried_at_fermi_levels": "above 4.72 eV", "formation_energy_in_r2scan_ev": 5.77, "correction_included_in_hse06_ev": -0.07, "bonds_of_the_added_Cu": "O at 1.88, Hf at 2.64, Hf at 2.82, Hf at 3.04 Å", "unpaired_electrons_tried_in_either_method": [0], "starts": {"HSE06": 2, "r²SCAN": 25}, "largest_force_ev_per_angstrom": 0.045, "relaxed_positions_of_atoms_that_moved_over_0.15_angstrom": {"Hf1": [1.96, 1.23, 8.56], "Hf2": [3.09, 9.03, 1.48], "Hf3": [9.88, 8.24, 4.84], "Hf4": [0.56, 5.24, 0.49], "Hf5": [9.24, 5.67, 10.07], "Hf6": [3.04, 10.15, 9.81], "Hf8": [3.95, 6.98, 8.95], "Hf9": [10.82, 9.34, 1.8], "Hf12": [9.94, 2.41, 3.52], "Hf13": [9.58, 9.41, 8.41], "Hf15": [0.89, 7.55, 10.72], "Hf17": [1.18, 0.04, 5.13], "Hf18": [6.66, 8.55, 9.29], "O21": [1.69, 9.53, 5.38], "O23": [5.8, 6.75, 9.95], "O25": [10.68, 6.78, -0.3], "O27": [5.04, 8.63, 1.4], "O28": [2.43, 1.76, 1.76], "O29": [9.37, 2.35, 8.17], "O30": [4.66, 4.71, 3.49], "O34": [1.16, 0.94, 6.83], "O37": [10.28, -0.05, 8.72], "O38": [8.15, 9.93, 9.89], "O41": [9.83, 3.9, 11.13], "O43": [7.04, 6.41, 2.15], "O45": [0.48, 2.23, 9.39], "O47": [9.87, 2.61, 1.54], "O51": [2.02, 0.96, -0.78], "O54": [11.27, 1.15, 3.89], "O55": [2.05, -0.91, 8.67], "O57": [3.47, 7.84, 6.97], "O60": [8.22, 6.73, 0.07], "O61": [8.83, 4.87, 8.04], "O64": [3.85, 4.33, 6.04], "O65": [10.8, 8.59, 9.64], "O67": [1.67, 5.59, 10.99], "O68": [2.36, 9.09, 11.33], "O72": [-0.11, 6.09, 9.16], "O75": [2.18, 7.95, 9.11], "O76": [10.69, 9.72, 3.78], "O80": [2.3, 5.34, 8.08], "O81": [9.28, 6.32, 4.7], "O84": [7.06, 9.07, -0.32], "O85": [8.08, 8.89, 5.05], "O87": [-0.73, 9.0, 6.82], "Si93": [10.27, 5.61, 3.67], "Si94": [9.34, 3.03, 0.1], "Si98": [8.59, 6.72, 1.66], "Si99": [3.47, 4.25, 7.6], "Si103": [10.21, 1.47, 9.24], "Si107": [0.67, 5.65, 7.81], "Cu109": [3.55, 6.51, -0.17]}}]}